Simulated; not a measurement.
{"formula": "Bi3AuSe2", "space_group": "P-3m1", "property": "band gap", "method": {"name": "HSE06, without phonons or spin–orbit coupling, but for the values that name the coupling", "program": "dft", "known_error": "In our tests HSE06 closed several narrow gaps, of up to 0.3 eV, and an optical one of 0.75 eV. A zero can also be false where the real crystal has a lower symmetry."}, "notes": ["The calculation keeps the crystal's symmetry, so it could miss a gap that needs orbitals or charges to order, or atoms to pair."], "caution": "The crystal's structure or ground state is in some doubt; see the notes after the results.", "structure": {"cell": {"a": 4.134, "c": 22.514}, "sites": [["Bi", "2c", 0, 0, 0.1307], ["Bi", "2d", "1/3", "2/3", 0.3057], ["Bi", "2d", "1/3", "2/3", 0.5546], ["Au", "2c", 0, 0, 0.3762], ["Se", "2d", "1/3", "2/3", 0.0607], ["Se", "2d", "1/3", "2/3", 0.7842]], "relaxed_in": "r²SCAN+rVV10", "starting_structure": "a calculated one, made by putting other elements into a structure from the Materials Project or the Crystallography Open Database and relaxing it with the learned potential PET-OMat"}, "values": {"band_gap_eV": 0.0, "band_gap_with_spin_orbit_eV": 0.0}, "ground_state": {"method": "r²SCAN+rVV10", "program": "dft", "energy_above_hull_meV_per_atom": 43, "band_gap_eV": 0.0, "band_gap_with_spin_orbit_eV": 0.0, "magnetic_order": "none"}, "notes_on_the_results": {"notes": ["When HSE06 is made self-consistent with spin–orbit coupling, there is still no gap.", "The remaining notes are on the crystal's structure and ground state.", "The crystal's relaxation moved far from the starting structure.", "Spin–orbit coupling takes the ground state's density of states at the Fermi level from 0.40 to 0.52 per eV per atom."]}, "run_times": {"this_property": ["HSE06 single point with band energies (12 atoms, 98 k-points, bands at 7 k-points): 5.3 min on 16 vCPUs (Intel Xeon).", "r²SCAN+SOC single point with band energies (12 atoms, 144 k-points, with a search for the band edges over many further k-points): 90 s on 16 vCPUs (AMD EPYC).", "HSE06+SOC single point with band energies (12 atoms, 98 k-points, bands at 2 k-points): 17 min on 16 vCPUs (AMD EPYC).", "r²SCAN single point, 2 runs (12 atoms): 19 s (36 k-points) and 34 s (288 k-points) on 4 vCPUs (Intel Xeon).", "r²SCAN single point with band energies (12 atoms, 200 k-points, bands at 100 k-points): 14 s on 16 vCPUs (AMD EPYC).", "Together these used 6.4 vCPU-hours."]}}